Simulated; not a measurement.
{"formula": "LaRh2Sn2", "space_group": "P4/nmm", "property": "electron–phonon coupling and superconductivity", "method": {"name": "Harmonic phonons and their coupling to the electrons by linear response in r²SCAN, without spin–orbit coupling, and then the isotropic Eliashberg equations, with an assumed μ* of 0.13, the conventional value (arXiv:cond-mat/9604124), which we take at the phonons' root mean square energy", "program": "dft", "known_error": "In our tests on 39 superconductors it gave 0.3 to 5.5 times the measured transition temperature, and typically 1.3 times, on 20 its λ was typically 1.5 times the value inferred from experiment, and a few metals that hardly superconduct, or don't, got transitions of up to 12 K."}, "notes": ["The mesh of phonons stands for a supercell 13 Å wide. The electrons' smearing of 0.4 eV, with which the phonons were calculated, can hide a weak charge-density wave. For the sums over the Fermi surface, the phonons and their coupling were interpolated onto a much denser mesh.", "Our own script gets the gap at 0 K, which is Δ and not 2Δ, from the isotropic transition by Mitrović's fit, the coherence length from that gap, and the penetration depth from λ and the plasma energy, as means over directions for a crystal without defects."], "values": {"electron_phonon_coupling_lambda": 0.54, "lambda_by_the_element_that_moves": {"La": 0.15, "Rh": 0.19, "Sn": 0.19}, "three_lowest_branches_share_of_lambda_percent": 29, "most_strongly_coupled_share_of_the_zone_that_gives_half_of_lambda_percent": 46, "superconducting_temperature_K": 1.0, "superconducting_temperature_at_other_mu_star_K": {"0.10": 1.6, "0.16": 0.57}, "superconducting_temperature_anisotropic_K": 1.1, "superconducting_temperature_by_mcmillans_formula_K": 1.2, "superconducting_temperature_by_allen_and_dynes_formula_K": 1.2, "superconducting_gap_meV": 0.15, "gap_spread_percent": 51, "london_penetration_depth_nm": 62, "coherence_length_nm": 400, "sommerfeld_coefficient_with_phonon_enhancement_mJ_per_K2_per_mol_of_formula_units": 12, "states_of_both_spins_at_fermi_level_per_eV_per_atom": 0.64, "plasma_energy_eV": 4.0, "root_mean_square_fermi_speed_1e6_m_per_s": 0.45, "coupling_weighted_logarithmic_mean_phonon_energy_meV": 9.4, "coupling_weighted_root_mean_square_phonon_energy_meV": 12, "lambda_times_mean_square_phonon_energy_meV2": 78, "phonon_energy_below_which_half_of_lambda_lies_meV": 9.1, "highest_phonon_energy_meV": 28}, "structure": {"origin_choice": 2, "cell": {"a": 4.511, "c": 10.726}, "sites": [["La", "2c", 0.25, 0.25, 0.2497], ["Rh", "2a", 0.75, 0.25, 0], ["Rh", "2c", 0.25, 0.25, 0.6313], ["Sn", "2b", 0.75, 0.25, 0.5], ["Sn", "2c", 0.25, 0.25, 0.8727]], "relaxed_in": "r²SCAN", "starting_structure": "a calculated one from the Open Quantum Materials Database"}, "ground_state": {"method": "r²SCAN", "program": "dft", "energy_above_hull_meV_per_atom": 0, "magnetic_order": "none"}, "notes_on_the_results": {"notes": ["The anisotropic transition temperature is from equations that let the gap vary over the Fermi surface, and follow the density of states away from the Fermi level. At a quarter of that temperature, the middle 90% of the states at the Fermi level have gaps of 0.11 to 0.19 meV, a spread of 51% of their mean.", "With an eighth of the points on the mesh for the Fermi surface, λ comes out within 1%, and the transition within 0.1 K. The full mesh's density of states is within 3% of the converged one. The phonons' own mesh wasn't refined. At q = (0, 0, 0.5), q = (0.5, 0, 0.5) and q = (0.5, 0.5, 0.5) in the reciprocal axes of the cell that is given, where a distortion would double the primitive cell, the phonons are merely interpolated, so an instability there could be missed."]}, "run_times": {"this_property": ["r²SCAN single point, 2 runs (10 atoms): 9 s (75 k-points) and 20 s (384 k-points) on 4 vCPUs (Intel Xeon).", "r²SCAN relaxation (10 atoms, 192 k-points, 2 steps): 6 s on 16 vCPUs (Intel Xeon).", "r²SCAN DFPT electron–phonon coupling with its ground state, Boltzmann resistivity and Eliashberg equations (10 atoms, 216 k-points, 8-point q-mesh, 4,096-point fine k- and q-mesh): 38 min on 60 vCPUs (Intel Xeon).", "Together these used 38 vCPU-hours."]}}